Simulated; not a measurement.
{"formula": "Y12Ni6P", "space_group": "Im-3", "property": "orbital make-up of the electronic states", "method": {"name": "r²SCAN, with Löwdin's projections of the states", "program": "our DFT code", "known_error": "In our tests on 61 crystals, our DFT code and VASP agreed within 0.05 eV on a centre and 1 point on a share nine times in ten, but another choice of orbitals often changes a share by 10 to 60% of itself, and typically moves a centre by 0.1 eV, or by 0.3 for an early metal's d and 0.7 for a metal's p."}, "notes": ["Our DFT code projects the states on free atoms' orbitals, made orthogonal by Löwdin's method, and our own script averages over energy, so counts and shares are approximate.", "A shell's centre is the mean energy of the middle 80% of its filled states, over all its element's atoms, and its marks are the means around their 10% and 90% points. Its count includes its share of the bonds, so a formally empty shell has one too.", "Energies are from the Fermi level, and states are counted down to −12 eV, or −17 for Y 4d and P 3p. A shell may have gaps between its marks, so its centre is a mean and needn't be a level. Weight in a distant band can pull a mark far out, and the centre too.", "Densities of states are of both spins, and are converged to about 5%, except beside narrow peaks and in dips. Those at the Fermi level are averaged over about 0.1 eV, so beside a steep edge they take in its tail.", "The rest of the states lies in shells that aren't named, such as most elements' outer s, or in no orbital, as between the atoms. Most metals' empty p shells aren't projected on, so their neighbours' counts and shares take in part of that weight.", "The d shell of Y is wide enough to take in part of the neighbours' states, so its weight in the filled states and at the Fermi level can be too high."], "structure": {"cell": {"a": 9.646}, "sites": [["Y", "24g", 0, 0.1874, 0.3036], ["Ni", "12e", 0.1246, 0, 0.5], ["P", "2a", 0, 0, 0]], "relaxed_in": "r²SCAN", "starting_structure": "a calculated one from the Alexandria database"}, "values": {"filled_shells": {"Y 4d": {"electrons_per_atom": 2.1, "centre_eV": -1.61, "lower_mark_eV": -3.3, "upper_mark_eV": -0.2}, "Ni 3d": {"electrons_per_atom": 8.9, "centre_eV": -2.03, "lower_mark_eV": -2.7, "upper_mark_eV": -1.2}, "P 3p": {"electrons_per_atom": 4.1, "centre_eV": -2.99, "lower_mark_eV": -3.7, "upper_mark_eV": -1.5}}, "states_at_the_fermi_level_per_eV_per_atom": 1.0, "mean_states_per_eV_per_atom_in_ranges_from_the_fermi_level": {"−1.5 to 0 eV": 0.88, "−0.3 to 0 eV": 1.11, "0 to 0.3 eV": 0.53, "0 to 1.5 eV": 0.95}, "shares_at_the_fermi_level_percent": {"Y 4d": 65, "Ni 3d": 14, "P 3p": 1, "the rest": 20}, "states_at_the_fermi_level_per_eV_per_atom_of_its_element": {"Y 4d": 1.03, "Ni 3d": 0.45, "P 3p": 0.22}}, "ground_state": {"method": "r²SCAN", "program": "our DFT code", "energy_above_hull_meV_per_atom": 82, "magnetic_order": "none"}, "notes_on_the_results": {"notes": ["Within 1.5 eV of the Fermi level the density of states, per eV and atom and averaged over about 0.1 eV, is highest (1.72) at +1.00 eV. It stays above half of that from +0.48 to +1.23 eV. Within 1.5 eV of the Fermi level it is lowest (0.19) at +0.30 eV."]}, "run_times": {"this_property": ["Our DFT code, r²SCAN single point with density of states (19 atoms, 5×5×5 k-mesh, 10×10×10 k-mesh for the density of states): 36 s on 16 vCPUs (Intel Xeon)."]}}